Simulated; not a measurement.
{"formula": "NdGaO3", "space_group": "Pnma", "property": "the optical frequencies, with the atoms that move in each", "method": {"name": "lattice dynamics at Γ, starting from the crystal as relaxed in PBEsol", "program": "our DFT code", "run_in": "PBEsol", "as_run": ["Our DFT code calculated the vibrations at Γ by perturbation theory in PBEsol, for the relaxed crystal."], "in_general": "The harmonic frequencies at the zone centre of the primitive cell are calculated in the ground state's own method and magnetic order, for a metal or an insulator. They leave out the longitudinal shift, anharmonicity and the rest of the zone, so they can't show that a crystal is stable. Against 15 or more crystals' measurements, r²SCAN's and HSE06's highest frequency was typically 2 or 3% off, more if soft. Our DFT code gives the force constants, or VASP the forces on displaced atoms, from which our own scripts take them. The scripts impose the crystal's symmetry and the acoustic sum rule, and find the modes.", "caveats": ["Our PAW files hold the 4f electrons of Nd in the core, as those of a trivalent ion, so its 4f moments and levels are left out unless a method treats that shell by name."]}, "notes": ["Our DFT code calculated the vibrations at Γ by perturbation theory in PBEsol, for the relaxed crystal."], "values": {"lowest_optical_vibration_at_Γ_in_cm⁻¹": 93, "highest_vibration_at_Γ_without_the_longitudinal_shift_in_cm⁻¹": 668}, "structure": {"cell": {"a": 5.53, "b": 7.703, "c": 5.411}, "sites": [["Nd", "4c", 0.0497, 0.25, 0.4876], ["Ga", "4a", 0, 0, 0], ["O", "4c", 0.4804, 0.25, 0.5839], ["O", "8d", 0.2089, 0.545, 0.7099]], "relaxed_in": "PBEsol", "starting_structure": "a measured one from the Crystallography Open Database"}, "notes_on_the_results": {"notes": ["Optical vibrations at Γ in cm⁻¹, each with the element that has the largest share of its kinetic energy: 93 (86% Nd), 99 (92% Nd), 111 (97% Nd), 117 (76% Nd), 118 (76% Nd), 145 (98% Nd), 148 (91% Nd), 157 (99% Nd), 159 (82% Ga), 164 (75% Ga), 166 (91% Nd), 174 (42% Ga), 178 (40% Ga), 179 (50% Ga), 187 (95% Ga), 211 (99% O), 234 (86% O), 236 (69% Ga), 245 (100% O), 248 (69% Ga), 256 (62% O), 262 (56% Ga), 273 (60% O), 281 (62% O), 284 (76% Ga), 287 (54% Ga), 288 (69% Ga), 294 (100% O), 301 (71% Ga), 315 (65% O), 322 (98% O), 340 (78% O), 345 (86% O), 347 (95% O), 347 (97% O), 358 (98% O), 359 (89% O), 378 (87% O), 390 (100% O), 390 (99% O), 393 (100% O), 422 (90% O), 444 (99% O), 451 (100% O), 455 (97% O), 461 (100% O), 507 (100% O), 515 (88% O), 533 (95% O), 533 (96% O), 546 (96% O), 555 (97% O), 563 (97% O), 578 (98% O), 604 (97% O), 643 (100% O), 668 (100% O). In a polar crystal these are the transverse frequencies.", "Each element's frequency in cm⁻¹, if one of its atoms moved in every primitive cell, all in step, with the other atoms held, as a root mean square over sites and directions: Nd 152, Ga 249 and O 422. The root mean square of all the frequencies at Γ, with the three acoustic ones as zero, is 352 cm⁻¹."]}, "run_times": {"this_calculation": ["Our DFT code, PBEsol DFPT Γ-point phonons with their ground state (20 atoms, 36 k-points): 66 s on 16 vCPUs (AMD EPYC)."]}}